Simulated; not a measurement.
{"formula": "HfAu2", "space_group": "I4/mmm", "property": "a structure, formation energy and energy above competing phases from up to four learned potentials", "method": {"name": "a look by learned potentials, starting from the crystal as relaxed in r²SCAN", "program": "UPET 0.3.1; MACE 0.3.16; ASE 3.30", "run_in": "the learned potential PET-OMATPES", "as_run": ["Learned potentials relaxed the crystal again, with its symmetry kept, so the structure and all values here come from their relaxations and not from DFT's. They give no moments and no gap. This is PET-OMATPES's structure."], "in_general": "Up to four learned potentials, and not DFT, relax the crystal, its elements and its likeliest competing phases: PET-MAD 1.6 and PET-OMATPES, which learned r²SCAN, and PET-OMat and MACE-MPA-0, which learned PBE. The first that suits it gives the values. None has dispersion or tells magnetic orders apart. For nine in ten dense, nonmagnetic crystals, volume was within 1% of r²SCAN's, and energy above competing phases within 25 meV per atom. ASE relaxes each structure, and our own scripts compare their energies. A gas is taken as a solid, with a fixed correction to r²SCAN's gas in the potentials that learned that functional."}, "notes": ["potential | learned from | space group | volume (Å³ per atom) | formation energy (eV per atom) | height above the lowest mixture (meV per atom)", "Fixed settings of the potentials' relaxations of a crystal and its competing phases, unless a run says otherwise: BFGS moves the atoms and the cell together, in steps of up to 0.15 Å, until the forces are under 0.003 eV/Å or ten energies in a row lie within 0.04 meV per atom. It stops after 300 steps, or fewer in a cell of over 20 atoms, and has then settled only if its energy moved by under 2 meV per atom in the last fifth of those steps."], "caution": "Some of these results are doubtful; see the notes after them.", "structure": {"cell": {"a": 3.553, "c": 8.723}, "sites": [["Hf", "2a", 0, 0, 0], ["Au", "4e", 0, 0, 0.3325]], "relaxed_in": "r²SCAN", "starting_structure": "a calculated one from the Materials Project"}, "values": {"volume_in_a_learned_potential_at_its_own_relaxed_structure_in_Å³_per_atom": 18.26, "formation_energy_in_a_learned_potential_at_its_own_relaxed_structures_in_eV_per_atom": -0.615, "energy_above_competing_phases_in_a_learned_potential_at_its_own_relaxed_structures_in_meV_per_atom": -44}, "notes_on_the_results": {"notes": ["Learned potentials relaxed the crystal again, with its symmetry kept, so the structure and all values here come from their relaxations and not from DFT's. They give no moments and no gap. This is PET-OMATPES's structure.", "Relaxed HfAu₂: space group I4/mmm, 3 atoms in the primitive cell, 18.26 Å³ per atom, 17.35 g/cm³", "{\"group\": \"I4/mmm\", \"cell\": {\"a\": 3.546, \"c\": 8.712}, \"sites\": [[\"Hf\", \"2a\", 0, 0, 0], [\"Au\", \"4e\", 0, 0, 0.3326]]}", "Neighbours: Hf has 10 Au at 2.90 Å and 4 Hf at 3.55 Å. Au has 5 Au (4 at 2.89 and 1 at 2.92 Å) and 5 Hf at 2.90 Å.", "PET-OMATPES | r²SCAN | I4/mmm | 18.26 | −0.615 | −44", "PET-OMat | PBE | I4/mmm | 18.67 | −0.607 | −60", "MACE-MPA-0 | PBE | I4/mmm | 18.68 | −0.570 | −52", "Each potential's energies are on its own scale. It relaxed the elements too, and the listed phases that were likeliest to compete: 5 compounds of other formulas. In PET-OMATPES the energy above these competing phases is −44 meV per atom, which is the height above the mixture.", "PET-MAD is left out, since it learned from calculations without spin. Given the above, the following numbers count as no result, and can be far off. PET-MAD gave a volume of 18.45 Å³ per atom, a formation energy of −0.575 eV per atom and a height of −39 meV per atom above the lowest mixture.", "In PET-OMATPES, MACE-MPA-0 and PET-MAD, the lowest mixture is 52% Hf₇Au₁₀ (from the Materials Project, space group Cmce) and 48% HfAu₃ (from the Materials Project, space group Pmmn), by atoms. In PET-OMat, it is 53% HfAu₃ (from the Materials Project, space group Pmmn) and 47% Hf₃Au₄ (from OQMD, space group I4/mmm), by atoms.", "Relaxing the crystal took 9 steps in PET-OMATPES (from PET-MAD's result), 9 steps in PET-OMat and 9 steps in MACE-MPA-0."]}, "run_times": {"this_calculation": ["The learned potentials MACE-MPA-0, PET-MAD, PET-OMat and PET-OMATPES, relaxation in each, 10 runs: from 15 s (3 atoms) to 31 s (20 atoms) on 4 vCPUs, summing to 4.4 min."]}}